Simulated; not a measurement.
{"molecule": "C2H3Cl", "what": "The cross section and rate for the ionisation of chloroethylene by electrons, with its polarisability, in the gas", "formula": "C2H3Cl", "smiles": "C=CCl", "about": "Each species is calculated as one molecule in vacuum, in its lowest form found. Molecules are chosen to fill series, and some have never been made.", "series": ["The ions of chloroethylenes, in the gas"], "method": {"structure": "The lowest form found of the neutral, a singlet, from starts that the learned potential OrbMol-v2 proposed. It was relaxed in ωB97X-D3(BJ), in PySCF.", "cross_section": "The binary-encounter-Bethe (BEB) model of Kim and Rudd (Phys. Rev. A 50, 3954), a formula with no fitted constant, on the binding and kinetic energies of Hartree–Fock orbitals from PySCF 2.15.1. Those are in def2-TZVP. The level with the largest share (98%) of the orbital that ωB97X-D3(BJ)'s ion lacks is moved to ωB97M-V's vertical ionisation energy, as is any that lies above that, and the others keep Hartree–Fock's energies, which are often too deep. The rates depend strongly on those levels, so they're rougher than the peak. It's the total over all the ions that a collision gives, but leaves out excitation followed by autoionisation. Orbitals of like energies are listed together. Atoms beyond Ne have that basis uncontracted, and SBKJC core potentials, after Huo and Kim (Chem. Phys. Lett. 319, 576). Ionisation from those cores is left out.", "on_G₀W₀'s_levels": "The same sum, on ωB97X-D3(BJ)'s orbitals in that basis, with their binding energies from PySCF's G₀W₀ (density-fitted, by analytic continuation), and with no level moved. Each estimates a band of the photoelectron spectrum, without spin–orbit coupling, though beyond about 20 eV a real band often breaks up into satellites. Levels that DFT puts deeper than 40 eV only keep DFT's energies, and are marked so. A level's make-up is Löwdin's, in the free atoms' orbitals.", "dipole_and_polarisability": "ωB97M-V without its VV10 term, in PySCF, with all electrons in x2c-TZVPPall and diffuse functions. The polarisability is the electronic part alone, from the dipole in small static fields."}, "checks_against_measurements": ["On 13 measured peak cross sections of main-group molecules (etchants, CO2 and halides of Si, Ga, Ge and Sn), BEB on Hartree–Fock's levels is off by a mean of 1.54 Å² (20.6%), and it misses the limits that were set beforehand (20% in values, 50% in their differences, and 85% of those with the right sign). Its mean signed error is -9.8%, and its largest is 3.71 Å². Its differences between related molecules are 38% off, and 10 of the 11 that are clearly not zero have the right sign. On those 13, BEB on G₀W₀'s levels is off by 22.7%, and misses the limits too. On 7 more (alcohols, oxides of nitrogen and C2H2), which are too few to judge, the two are off by 12.5% and 20.6%, or 16.1% and 19.5% with a rough value for SiMe4.", "The rates, and the cross sections away from the peak, aren't checked.", "On 240 measured photoelectron bands up to 20 eV, of 50 small closed-shell molecules with no metal (matched in order), G₀W₀ is off by a mean of 0.24 eV (1.6%) and at most 1.0 eV, which passes the limit of 3% that was set beforehand. On 58 measured first bands of closed shells, many with heavy atoms, G₀W₀ is off by a mean of 0.15 eV (1.3%) and at most 0.5 eV, which passes the limit of 3% that was set beforehand. Radicals' aren't checked.", "On 16 measured polarisabilities (of hydrides, halides, three metallocenes and OsO4), ωB97M-V is off by a mean of 0.31 Å³ (3.6%), which passes the limit of 6% that was set beforehand, as do its trends. Its mean signed error is -2.2%, and its largest is 0.93 Å³. Its differences between related molecules are 11% off, and 23 of the 23 that are clearly not zero have the right sign."], "vertical_ionisation_energy_eV": {"ωB97M-V": 10.0, "PBE0-D3(BJ)": 9.94, "r²SCAN-D4": 9.86, "B2GP-PLYP-D3(BJ)": 10.03, "CCSD(T)": 10.22}, "Hartree–Fock_orbitals_[binding_eV,kinetic_eV,electrons]": [[10.1, 28.2, 2, "moved to the ionisation energy"], [12.3, 25.8, 2], [13.9, 22.9, 2], [14.4, 29.0, 2], [16.8, 31.9, 2], [18.1, 27.6, 2], [21.6, 32.5, 2], [27.6, 35.2, 2], [31.5, 23.6, 2], [306.7, 435.9, 4]], "BEB_cross_section_Å²": {"12 eV": 0.289, "15 eV": 1.04, "20 eV": 2.73, "30 eV": 5.25, "50 eV": 7.37, "70 eV": 7.79, "100 eV": 7.55, "200 eV": 5.93, "500 eV": 3.44, "1000 eV": 2.07}, "its_peak": {"eV": 73, "Å²": 7.8}, "BEB_rate_coefficient_for_Maxwellian_electrons_m³_per_s": {"kT = 2 eV": {"value": 1.7e-16, "with_the_methods'_highest_and_lowest_ionisation_energies": [1.6e-16, 1.8e-16]}, "kT = 3 eV": {"value": 1.5e-15, "with_the_methods'_highest_and_lowest_ionisation_energies": [1.4e-15, 1.5e-15]}, "kT = 5 eV": {"value": 9.8e-15, "with_the_methods'_highest_and_lowest_ionisation_energies": [9.5e-15, 1e-14]}, "kT = 10 eV": {"value": 5.3e-14, "with_the_methods'_highest_and_lowest_ionisation_energies": [5.2e-14, 5.3e-14]}}, "on_G₀W₀'s_levels": {"G₀W₀_levels_[binding_eV,kinetic_eV,electrons,make-up]": [[10.2, 29.3, 2, "59% C 2p, 39% Cl 3p"], [11.8, 26.3, 2, "91% Cl 3p"], [13.3, 23.8, 2, "57% Cl 3p, 42% C 2p"], [13.8, 29.2, 2, "40% C 2p, 32% H 1s"], [15.7, 33.3, 2, "57% C 2p"], [16.8, 27.1, 2, "55% C 2p, 21% H 1s"], [19.6, 33.2, 2, "28% H 1s, 27% C 2p"], [24.1, 36.7, 2, "42% C 2s, 22% Cl 3s"], [27.1, 23.1, 2, "53% Cl 3s, 28% C 2s"], [280.6, 435.4, 4, "99% C 1s", "DFT's"]], "BEB_cross_section_Å²": {"12 eV": 0.271, "15 eV": 1.17, "20 eV": 3.05, "30 eV": 5.83, "50 eV": 8.06, "70 eV": 8.47, "100 eV": 8.17, "200 eV": 6.37, "500 eV": 3.68, "1000 eV": 2.21}, "its_peak": {"eV": 71, "Å²": 8.47}, "BEB_rate_coefficient_for_Maxwellian_electrons_m³_per_s": {"kT = 2 eV": 1.8e-16, "kT = 3 eV": 1.6e-15, "kT = 5 eV": 1.1e-14, "kT = 10 eV": 5.8e-14}, "agreement": "Its first level, at 10.16 eV, is 2% above ωB97M-V's vertical ionisation energy. Its peak is 9% above that on Hartree–Fock's levels, and its rate at kT = 3 eV is 9% above theirs."}, "in_ωB97M-V": {"dipole_moment_D": 1.43, "mean_polarisability_Å³": 6.16}, "atoms_in_ωB97X-D3(BJ)_Å": "C 0.000 0.000 0.000; C 1.202 0.543 0.050; Cl 2.649 -0.384 0.222; H -0.871 0.636 -0.109; H -0.147 -1.071 0.065; H 1.385 1.609 -0.011", "run_times": ["ωB97X-D3(BJ) relaxations of a neutral species, with its vibrations, and its single points in four functionals and with spin–orbit coupling, and its ions at that structure, its Hartree–Fock orbitals and its dipole in small fields, in PySCF (6 atoms): 114 s on 4 vCPUs (AMD EPYC).", "ωB97X-D3(BJ) single points of a neutral and its cation, with the neutral's Hartree–Fock orbitals and G0W0 levels, in PySCF (6 atoms): 15 s on 4 vCPUs (AMD EPYC)."]}